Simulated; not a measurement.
{"formula": "Tl2CdMoF6", "space_group": "Fm-3m", "property": "optical response and colour of a metal", "method": {"name": "r²SCAN+U (U = 2.7 eV on Mo)", "program": "dft", "known_error": "In our tests on 21 metals, its reflectance near 633 nm missed the measured one by 4 percentage points in the median, but by 19 to 28 in copper, TiN and AuAl₂, and in an earlier test by 38 in VN."}, "notes": ["The spectrum is that of independent particles, without local fields or spin–orbit coupling. The free electrons' damping isn't calculated, but taken as 0.1 eV. The transitions between bands are smeared by 0.1 eV, and their lifetimes, which would smooth peaks and dips, are left out.", "A reflectance is a flat surface's at normal incidence, and the colour is that of its mirror reflection in daylight. They and ε are means over polarisations. The film is free-standing and has that mean ε, and the sunlight is AM1.5G. The sphere is far smaller than the wavelength, and a value for a range is a mean over photon energy. The dip is the lowest clear local minimum from 390 to 750 nm, and its place is only rough.", "These are the figures of the magnetic order that is given, and can change much with that order. The plasma energy and colour can be far off if the moments are false.", "The lowest plasmon is taken as the first energy at which ε₁ rises through zero with an ε₂ under 2, or under 5 if that zero is sharp. The strongest peak of energy loss can lie far higher.", "The remaining notes are on the crystal's structure and ground state.", "r²SCAN+U can choose the wrong magnetic order, or give one to a crystal that really has none."], "caution": "The crystal's structure or ground state is in some doubt; see the notes after the results.", "structure": {"cell": {"a": 8.849}, "sites": [["Tl", "8c", 0.25, 0.25, 0.25], ["Cd", "4a", 0, 0, 0], ["Mo", "4b", 0.5, 0.5, 0.5], ["F", "24e", 0.2654, 0, 0]], "relaxed_in": "r²SCAN+U (U = 2.7 eV on Mo)", "starting_structure": "a calculated one from the Alexandria database"}, "values": {"unscreened_plasma_energy_of_free_electrons_eV": 2.4, "lowest_plasmon_eV": 0.72, "interband_onset_eV": 0.75, "width_of_clear_window_above_plasmon_eV": 0.03, "reflectance_percent": {"450 nm": 2, "550 nm": 8, "633 nm": 23, "650 nm": 25}, "permittivity_at_633_nm": {"ε1": -0.2, "ε2": 2.1}, "dip_in_reflectance": {"wavelength_nm": 460, "reflectance_percent": 2}, "interband_ε2": {"0.5 eV": 0.0, "0.75 eV": 1.0, "1 eV": 14, "1.25 eV": 3.5, "1.5 eV": 1.4, "2 eV": 1.8, "3 eV": 0.5, "5 eV": 0.07}, "plasmonic_quality_−ε1/ε2_at_633_nm": 0.1, "colour_CIELAB": {"L*": 38, "a*": 24, "b*": 34, "C*": 41}, "sunlight_absorbed_by_an_opaque_piece_percent": 74, "daylight_through_a_10_nm_film_percent": 88, "absorption_of_a_small_sphere_in_water_um2_per_um3": {"400 to 700 nm": 14, "700 to 1350 nm": 22}, "mean_interband_ε2_from_800_to_2500_nm": 4.4}, "ground_state": {"method": "r²SCAN+U", "program": "dft", "energy_above_hull_meV_per_atom": 111, "magnetic_order": "ferromagnetic", "kind_of_order_is_decided_in_this_method": false}, "notes_on_the_results": {"notes": ["With the transitions between bands, the lowest plasmon lies at 0.72 eV, where the mean ε₁ rises through zero and ε₂, with the free electrons' part, is 1.9.", "Up to 8 eV, the mean ε₂ of the transitions between bands has local peaks of 14 at 1.0 eV and 3.3 at 1.8 eV. It first reaches 1 at 0.75 eV. It stays under 1 from the plasmon up to 0.75 eV, which is a clear window of 0.03 eV, less than the transitions are smeared by.", "Between 0.5 and 5 eV, a small sphere of it in water absorbs with its most prominent peak at 1.34 eV, where its cross-section for each volume is 56 μm² per μm³ and ε is −2.8 + 2.4i. The sphere's plasmon needs ε₁ near −3.5 and a small ε₂.", "The remaining notes are on the crystal's structure and ground state.", "The magnetic order is undecided, since the lowest states are too close to rank with confidence.", "The crystal comes out as a metal with its U, which suits insulators: a U favours moments, and an order of charges or orbitals that would open a gap can be missed."]}, "run_times": {"this_property": ["r²SCAN+U single point with independent-particle optics (10 atoms, 8×8×8 k-mesh, 110 bands, k·p interpolation between the k-points, spin-polarised): 93 s on 4 vCPUs (Intel Xeon)."]}}